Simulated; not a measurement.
{"formula": "KSiH3", "space_group": "Pnma", "property": "large polarons", "method": {"name": "r²SCAN, by Fröhlich's model and Feynman's solution of it, from the band masses, the Born charges and the vibrations at Γ", "program": "dft", "known_error": "In our tests on six simple semiconductors and halides, the electrons' coupling lay within 20% of the value that follows from measurements in five (listed by Devreese, arXiv:cond-mat/0004497) and was half of it in CuCl (whose measured phonon we took from memory), and holes, edges of d or f bands and compounds of Pb, Bi or Po weren't tested."}, "notes": ["Masses are in electron masses, at the polar phonons' energy from each band edge, and α is the Fröhlich coupling. The model leaves out short-range forces, which can trap a carrier whatever its α.", "The remaining notes are on the crystal's structure and ground state.", "The gap in r²SCAN is typically 20 to 30% too narrow, by our tests."], "caution": "Some of these results are doubtful; see the notes after them.", "structure": {"cell": {"a": 8.761, "b": 5.343, "c": 6.832}, "sites": [["K", "4c", 0.188, 0.25, 0.1529], ["Si", "4c", 0.0463, 0.25, 0.6533], ["H", "4c", 0.3745, 0.25, 0.8051], ["H", "8d", 0.0794, 0.0408, 0.8033]], "relaxed_in": "r²SCAN", "starting_structure": "a measured one from the Crystallography Open Database"}, "values": {"electron_frohlich_coupling": 2.36, "electron_polaron_binding_meV": 81, "electron_polaron_mass_m_e": 1.1, "hole_frohlich_coupling": 5.09, "hole_polaron_binding_meV": 183, "hole_polaron_mass_m_e": null, "mean_longitudinal_polar_phonon_meV": 34}, "ground_state": {"method": "r²SCAN", "program": "dft", "energy_above_hull_meV_per_atom": 40, "magnetic_order": "none"}, "notes_on_the_results": {"notes": ["ε∞ is 3.63 and ε₀ is 6.66, and 1/ε∞ − 1/ε₀, as a mean over directions, is 0.125. The longitudinal polar modes that screen most lie between 21 and 236 meV. One mean stands for them only roughly.", "Electrons, at Γ: the conductivity mass is 0.69, and α uses ⟨√m⟩² = 0.71. Summed over the polar modes, α is 2.36, and with a mean phonon of 33 meV the length √(ħ/2mω) is 12.7 Å. The polaron is bound by 81.4 meV, and its mass is 1.1.", "Holes, at Γ: the conductivity mass is 2.8, and α uses ⟨√m⟩² = 3.3. Summed over the polar modes, α is 5.09, and with a mean phonon of 33 meV the length √(ħ/2mω) is 5.9 Å. The polaron is bound by 183 meV, and its mass is 19. With the band's anisotropy, the coupling is taken to add to the polaron's mass as α = 5.95 would in a round band. By direction and band, the masses run from about 1.4 to 8.3 or more, so one mass stands for them only roughly. The polaron's mass counts as no value, since at so strong a coupling it rises steeply with any error in α, and the carrier may trap itself."]}, "run_times": {"this_property": ["r²SCAN DFPT Γ-point phonons, permittivity and Born charges with their ground state (20 atoms, 54 k-points, further k-points of its own for the field's response): 29 s on 16 vCPUs (AMD EPYC).", "r²SCAN single point with band energies (20 atoms, 36 k-points, bands at 56 k-points): 8 s on 16 vCPUs (AMD EPYC).", "r²SCAN single point with band energies (20 atoms, 36 k-points, bands at 10 k-points): 6 s on 4 vCPUs (AMD EPYC).", "Together these used 10 vCPU-minutes."]}}